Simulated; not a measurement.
{"formula": "Ba6Sr2Pt", "space_group": "Fm-3m", "property": "relaxed structure and formation energy", "method": {"name": "r²SCAN", "program": "our DFT code", "known_error": "On alloys and other crystals with few anions or none in our tests, it missed measured formation enthalpies by 0.05 eV per atom and volumes by 1.5% on average. Its competing phases and elements may have used any of our builds. Put on one zero, their energies agreed within 0.13 meV per atom in nine of ten, but about one magnetic run in fifty ended in another state."}, "notes": ["A learned potential took the relaxation's first steps, and DFT finished it. No distortion of lower symmetry was looked for, except any that an order of spins or orbitals brings, so the crystal may be unstable against one.", "The values with spin–orbit coupling rest on a further run, with no atom moved and the spins started along c. All the others leave it out. In our tests on six compounds, our DFT code and VASP differed by 0.01 eV per atom on average in the coupling's effect on the formation energy.", "The hull is built from a list of measured and predicted phases of these elements, in the same method. Most of those were relaxed by a learned potential and then loosely by DFT, which in a few left the potential's cell as it was.", "In our tests the cohesive energies of 22 transition metals missed by 0.4 eV per atom on average, and a compound carries its elements' errors in proportion.", "The states at the Fermi level are averaged over about 0.1 eV.", "The formation energy is relative to bcc Ba, fcc Sr (ferromagnetic in r²SCAN, unlike the real metal; the moments lower that metal by about 8 meV per Sr atom) and fcc Pt.", "Our list of phases has no other structure of this formula, so none was compared.", "r²SCAN can give a metal moments that are too large, or that the real one lacks, and can choose the wrong order."], "caution": "Some of these results are doubtful; see the notes after them.", "structure": {"cell": {"a": 12.814}, "sites": [["Ba", "24e", 0.2433, 0, 0], ["Sr", "8c", 0.25, 0.25, 0.25], ["Pt", "4a", 0, 0, 0]], "relaxed_in": "r²SCAN", "before_relaxation": {"source": "a calculated one from the Alexandria database", "space_group": "Fm-3m", "cell": {"a": 12.735}, "sites": [["Ba", "24e", 0.2451, 0, 0], ["Sr", "8c", 0.25, 0.25, 0.25], ["Pt", "4a", 0, 0, 0]]}}, "values": {"formation_energy_eV_per_atom": -0.262, "energy_above_hull_meV_per_atom": 9, "cohesive_energy_eV_per_atom": 2.65, "band_gap_eV": 0.0, "states_at_fermi_level_per_eV_per_atom": 0.84, "unenhanced_sommerfeld_coefficient_mJ_per_K2_per_mol_of_atoms": 1.97, "density_g_per_cm3": 3.77, "volume_Å3_per_atom": 58.45, "magnetic_order": "ferromagnetic", "kind_of_order_is_decided_in_this_method": false, "net_moment_μB_per_formula_unit": 0.82, "formation_energy_with_spin_orbit_eV_per_atom": -0.249, "band_gap_with_spin_orbit_eV": 0.0, "states_at_fermi_level_with_spin_orbit_per_eV_per_atom": 0.86, "dimensions_of_bonding": 3, "is_polar": false, "nearest_neighbours_Å": {"Ba–Pt": 3.12, "Ba–Sr": 4.53}, "neighbours": {"Ba": "1 Pt at 3.12 Å, 4 Ba at 4.41 Å and 4 Sr at 4.53 Å", "Sr": "12 Ba at 4.53 Å [cuboctahedron]", "Pt": "6 Ba at 3.12 Å [octahedron]"}, "lowest_mixture_of_other_formulas": [{"formula": "Ba13Sr2", "space_group": "P-1", "share_of_atoms": 0.476, "formation_energy_eV_per_atom": -0.022, "structure_is_from": "Alexandria"}, {"formula": "Ba3Pt", "space_group": "R-3", "share_of_atoms": 0.339, "formation_energy_eV_per_atom": -0.579, "structure_is_from": "our own calculations"}, {"formula": "Sr6Pt", "space_group": "Pnma", "share_of_atoms": 0.185, "formation_energy_eV_per_atom": -0.349, "structure_is_from": "Alexandria"}], "energy_above_that_mixture_meV_per_atom": 9}, "notes_on_the_results": {"notes": ["The relaxed crystal is itself among the listed phases, one from Alexandria.", "The magnetic order is undecided, since no order with opposed spins was tried."]}, "run_times": {"relaxation_and_ground_state": ["The learned potential PET-MAD, first guess at the structure, which DFT may not use (9 atoms): 11 s on 4 vCPUs (AMD EPYC).", "Our DFT code, r²SCAN single point, 4 runs (9 atoms): from 6 s (4×4×4 k-mesh, light settings) to 12 s (4×4×4 k-mesh, spin-polarised, light settings) on 4 vCPUs (AMD EPYC), summing to 40 s.", "Our DFT code, r²SCAN relaxation, 3 runs (9 atoms): from 11 s (6×6×6 k-mesh, 3 steps) to 18 s (6×6×6 k-mesh, spin-polarised, 2 steps) on 16 vCPUs (AMD EPYC), summing to 44 s.", "Our DFT code, r²SCAN single point with band energies (9 atoms, 6×6×6 k-mesh, bands at 32 k-points, spin-polarised): 23 s on 16 vCPUs (AMD EPYC).", "Our DFT code, r²SCAN single point with density of states (9 atoms, 4×4×4 k-mesh, 8×8×8 k-mesh for the density of states, spin-polarised): 18 s on 16 vCPUs (AMD EPYC).", "Our DFT code, r²SCAN+SOC single point with density of states (9 atoms, 4×4×4 k-mesh, 8×8×8 k-mesh for the density of states): 72 s on 16 vCPUs (AMD EPYC).", "Together these used 45 vCPU-minutes."]}}